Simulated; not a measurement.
{"formula": "TaFeSi2", "space_group": "Immm", "property": "orbital make-up of the electronic states", "method": {"name": "r²SCAN, with Löwdin's projections of the states", "program": "our DFT code", "known_error": "In our tests on 61 crystals, our DFT code and VASP agreed within 0.05 eV on a centre and 1 point on a share nine times in ten, but another choice of orbitals often changes a share by 10 to 60% of itself, and typically moves a centre by 0.1 eV, or by 0.3 for an early metal's d and 0.7 for a metal's p."}, "notes": ["Our DFT code projects the states on free atoms' orbitals, made orthogonal by Löwdin's method, and our own script averages over energy, so counts and shares are approximate.", "A shell's centre is the mean energy of the middle 80% of its filled states, over all its element's atoms, and its marks are the means around their 10% and 90% points. Its count includes its share of the bonds, so a formally empty shell has one too.", "Energies are from the Fermi level, and states are counted down to −12 eV, or −17 for Ta 5d and Si 3p. A shell may have gaps between its marks, so its centre is a mean and needn't be a level. Weight in a distant band can pull a mark far out, and the centre too.", "Densities of states are of both spins, and are converged to about 5%, except beside narrow peaks and in dips. Those at the Fermi level are averaged over about 0.1 eV, so beside a steep edge they take in its tail.", "The rest of the states lies in shells that aren't named, such as most elements' outer s, or in no orbital, as between the atoms. Most metals' empty p shells aren't projected on, so their neighbours' counts and shares take in part of that weight.", "These states are calculated without spin–orbit coupling, which would split Ta 5d.", "The remaining notes are on the crystal's structure and ground state.", "r²SCAN puts the magnetic metals Cr, Fe and Co too low in energy beside many of their compounds, so one that has been made can seem unstable, most of all where that element is among its competing phases.", "r²SCAN can give a metal moments that are too large, or that the real one lacks, and can choose the wrong order."], "structure": {"cell": {"a": 5.032, "b": 7.529, "c": 16.38}, "sites": [["Ta", "4i", 0, 0, 0.1414], ["Ta", "8l", 0, 0.2616, 0.4063], ["Fe", "4g", 0, 0.2508, 0], ["Fe", "8k", 0.25, 0.25, 0.25], ["Si", "4e", 0.2595, 0, 0], ["Si", "4f", 0.2595, 0.5, 0], ["Si", "4i", 0, 0, 0.2995], ["Si", "4j", 0.5, 0, 0.2131], ["Si", "8l", 0, 0.3461, 0.1365]], "relaxed_in": "r²SCAN", "starting_structure": "a calculated one from the Open Quantum Materials Database"}, "values": {"filled_shells": {"Ta 5d": {"electrons_per_atom": 4.3, "centre_eV": -3.31, "lower_mark_eV": -7.5, "upper_mark_eV": -0.7}, "Fe 3d": {"electrons_per_atom": 7.1, "centre_eV": -2.24, "lower_mark_eV": -4.8, "upper_mark_eV": -0.6}, "Si 3p": {"electrons_per_atom": 2.8, "centre_eV": -4.79, "lower_mark_eV": -9.4, "upper_mark_eV": -1.9}}, "states_at_the_fermi_level_per_eV_per_atom": 0.36, "mean_states_per_eV_per_atom_in_ranges_from_the_fermi_level": {"−1.5 to 0 eV": 0.68, "−0.3 to 0 eV": 0.45, "0 to 0.3 eV": 0.45, "0 to 1.5 eV": 0.49}, "shares_at_the_fermi_level_percent": {"Fe 3d": 45, "Ta 5d": 34, "Si 3p": 14, "the rest": 8}, "states_at_the_fermi_level_per_eV_per_atom_of_its_element": {"Ta 5d": 0.49, "Fe 3d": 0.64, "Si 3p": 0.098}}, "ground_state": {"method": "r²SCAN", "program": "our DFT code", "energy_above_hull_meV_per_atom": 25, "magnetic_order": "antiferromagnetic"}, "notes_on_the_results": {"notes": ["Within 1.5 eV of the Fermi level the density of states, per eV and atom and averaged over about 0.1 eV, is highest (0.88) at −0.65 eV. Within 1.5 eV of the Fermi level it is lowest (0.36) at the Fermi level."]}, "run_times": {"this_property": ["Our DFT code, r²SCAN single point with density of states (24 atoms, 8×8×8 k-mesh, 14×14×14 k-mesh for the density of states, spin-polarised): 7.8 min on 16 vCPUs (AMD EPYC)."]}}